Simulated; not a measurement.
{"step": "Ti(CH3)* → Ti(CH2)* + H*", "face": "C54-TiSi₂(111)", "about": "Part of a network of reactions for the thermal atomic layer deposition of TiSi2 on itself. The slab was cut from the crystal at rev-vdW-DF2's lattice (a = 4.805, b = 8.267, c = 8.541 Å), and is 6.9 Å thick, with its lowest 42% of atoms held and Si outermost. In rev-vdW-DF2 it had the lowest surface energy of 26 endings of 9 low-index faces that aren't polar, each in its smallest cell, at chemical potentials midway between those of the film's equilibria with its two neighbouring solids. In rev-vdW-DF2's tests of this slab with Cl, CO and an adatom, a finer k-mesh than the energies' moved an energy of adsorption by up to 0.01 eV (1.1%), a wider cell (where the site was the same) by 0.006 eV (0.5%), and more held layers by 0.04 eV (3.5%), where the percentages are of those energies' mean size. The film is taken to be this form of the crystal, though it may grow in another, or be amorphous.", "method": "Plane-wave PAW DFT in our DFT code. rev-vdW-DF2 made the structures and vibrations, from starts that learned potentials proposed, and r²SCAN+rVV10, optB88-vdW and RPBE are single points on those structures. optB88-vdW is close kin to rev-vdW-DF2, so their agreement shows little, and RPBE has no dispersion, so it binds large fragments too weakly. A star marks what is adsorbed. Each fragment is alone in its cell on a clean face, where a film that grows is crowded and rough. Energies are electronic, with no zero-point energy unless they say so. The slab is Ti24Si48, with its lowest 30 atoms held, in a cell of 1.36 nm² by 22.5 Å, with a dipole correction. Its k-mesh is 2×2 shifted for structures and 3×3 for energies, which are extrapolated from a Gaussian smearing of 0.2 eV. Each energy had a search for lower electronic states. rev-vdW-DF2's also tested for a magnet, and the other methods have spin only where it found one. Wavenumbers are with the slab held still, so by the reduced mass the stretch of a bond to one of its atoms is too low, by up to about half where that atom is much the lighter. Reactants and products are each at their lowest found, and apart, from runs that aren't among those timed here. Atoms count as bonded within 1.22 times the sum of their covalent radii plus 0.1 Å, and hollows of different stacking aren't told apart.", "search": "The learned potential PET-MAD began 18 scans and 40 guesses with the bonds half made, and refined the lowest, which it also tried at 24 other places. Another learned potential climbed from 32 copies of the lowest tops. DFT tried 3 of the lowest paths, and a lower one may exist. Moves between sites and conformers are taken to be faster than the step. One calculator jumped between all these structures, which is the likely cause of any warning on its trajectory's energy.", "known_errors": ["Against 15 barriers of small molecules on Ru, Rh, Ir and NiAl, derived from measurements (three are those of functionals that match molecular beams, one of them RPBE), the mean absolute error was 0.41 eV (46% of the mean size) in rev-vdW-DF2, 0.50 (55%) in r²SCAN+rVV10, 0.35 (39%) in optB88-vdW and 0.16 (18%) in RPBE. On average rev-vdW-DF2 put the 7 from the gas 0.56 eV (77%) too low, the 5 splittings on the surface 0.29 eV (31%) too low and the 3 recombinations 0.28 eV (22%) too high. In rev-vdW-DF2, 29 differences between them of over 0.2 eV (0.87 on average) were 58% off, and 86% had the right sign. So rev-vdW-DF2 missed our pass mark (0.2 eV and 25%, with differences under 50% off and 85% right in sign). RPBE met it. Trends between faces are barely tested. No measured case had a halogen, a precursor or a large ligand, or was on Mo or a silicide.", "In all 26 whole reactions that were checked against tabulated enthalpies (of metal halides, carbonyls and RuO₄), all four methods put the way from the gaseous precursor to the film too far uphill, by a mean 1.6 to 1.9 eV a molecule (47% to 57% of the mean size). Their spread doesn't show this error, and how it's shared among the steps is unknown.", "A random 162 steps were searched again on PET-MAD alone, about three times as hard and from another seed. In rev-vdW-DF2 its top was over 0.1 eV lower (about 14% of a typical barrier) in 24, and that much higher in 11. Only 10 of the lower ones were converged saddles that lead to the products, and those were at most 0.5 eV lower.", "As a test of the program alone, VASP made r²SCAN+rVV10 single points on the same structures for 1099 steps of smaller fragments without spin. Its barriers differed from our DFT code's by a mean 0.004 eV (0.6% of their mean size), and by at most 0.03."], "outcome": "The top is a saddle that was converged on DFT's forces, with a negative curvature along its mode. DFT relaxations from its two sides gave the structures before and after it. Those could stop at 0.05 eV/Å, so either may be a shelf and no true minimum.", "top_above_the_reactants_eV": {"rev-vdW-DF2": 1.19, "r²SCAN+rVV10": 1.31, "optB88-vdW": 1.28, "RPBE": 1.35, "range": "0.16 eV, 12% of their mean size (0.12 eV without RPBE)"}, "reaction_energy_eV": {"rev-vdW-DF2": 0.22, "r²SCAN+rVV10": 0.22, "optB88-vdW": 0.29, "RPBE": 0.59, "range": "0.37 eV, 112% of their mean size (0.07 eV without RPBE)", "signs": "agree"}, "rates": {"about": "By transition-state theory, at kT/h over the highest in free energy of the top and the two sides, with no tunnelling, diffusion or count of equivalent paths. Where two fragments meet, a constant is per site, and is to be multiplied by both coverages. The adsorbate's atoms vibrate harmonically on a rigid slab, with imaginary modes and those under 50 cm⁻¹ raised to that, which understates the entropy of what is loosely bound.", "°C": [200, 300, 400], "forward": {"rev-vdW-DF2_zero_point_change_to_the_top_eV": -0.09, "rev-vdW-DF2_prefactor_over_the_top_at_300_°C_per_s": "2.1e+11", "log10_rate_constant_per_s": {"rev-vdW-DF2": [-0.4, 1.6, 3.0], "r²SCAN+rVV10": [-1.6, 0.6, 2.2], "optB88-vdW": [-1.3, 0.9, 2.4], "RPBE": [-2.0, 0.3, 1.9], "range": [1.6, 1.3, 1.1], "range_without_RPBE": [1.2, 1.0, 0.8]}}, "backward": {"rev-vdW-DF2_zero_point_change_to_the_top_eV": -0.01, "rev-vdW-DF2_prefactor_over_the_top_at_300_°C_per_s": "1.0e+13", "log10_rate_constant_per_s": {"rev-vdW-DF2": [2.8, 4.6, 5.9], "r²SCAN+rVV10": [1.5, 3.5, 5.0], "optB88-vdW": [2.6, 4.4, 5.7], "RPBE": [5.0, 6.4, 7.4], "range": [3.5, 2.9, 2.4], "range_without_RPBE": [1.3, 1.1, 0.9]}}}, "in_rev-vdW-DF2": {"apart": {"Ti(CH3)*": "Ti to 4 Si and 2 Ti", "Ti(CH2)*": "Ti to 4 Si and 2 Ti; C to 1 Si and 1 Ti", "H*": "H to 1 Si and 1 Ti"}, "along_the_path": {"before": {"eV_against_the_top_on_the_structures_mesh": -0.95, "parting_C2–H5_Å": 1.11, "bonded": "Ti to 4 Si and 2 Ti; C to 1 Si"}, "top": {"eV_against_the_top_on_the_structures_mesh": 0.0, "parting_C2–H5_Å": 1.59, "bonded": "Ti to 4 Si and 2 Ti; C to 1 Si"}, "after": {"eV_against_the_top_on_the_structures_mesh": -0.49, "parting_C2–H5_Å": 2.64, "bonded": "Ti to 4 Si and 2 Ti; C to 1 Si; H to 1 Si"}}, "at_the_top": {"bonds_to_the_slab_Å": {"Ti1–Si(s)": [2.51, 2.57, 2.68, 2.71], "Ti1–Ti(s)": [2.59, 3.17], "C2–Si(s)": [2.0]}, "own_bonds_Å": {"Ti1–C2": 2.1, "C2–H3": 1.11, "C2–H4": 1.1, "Ti1–H5": 1.81}, "bader_charge_e": 0.13, "bader_charges_e": {"Ti1": 1.12, "C2": -0.9, "H3": 0.01, "H4": 0.05, "H5": -0.16}, "work_function_eV": {"clean": 4.68, "with_it": 4.32}, "d_band_centre_of_the_bonded_atoms_when_clean_eV": 1.08, "largest_move_of_a_slab_atom_Å": 0.27, "wavenumbers_cm-1": "1106i 149 190 200 228 267 468 649 681 812 826 1330 1530 2829 3043", "structure_Å": "Ti1 0.00 0.00 0.66; C2 -0.99 1.35 1.93; H3 -1.38 0.59 2.65; H4 -0.94 2.33 2.43; H5 0.45 1.63 1.30; Ti(s) -0.32 0.26 -1.90; Ti(s) 2.65 -0.51 -0.99; Si(s) 1.50 1.74 -0.37; Si(s) -1.22 -2.05 -0.63; Si(s) -1.98 1.58 0.21; Si(s) 1.16 -2.35 0.06"}}, "run_times": ["a search for a fragment's poses with the learned potential PET-MAD (77 atoms): 113 s on 16 vCPUs (AMD EPYC).", "a search for a step's saddles with the learned potential PET-MAD (77 atoms): 518 s on 16 vCPUs (AMD EPYC).", "rev-vdW-DF2 search for a saddle and its ends in our DFT code, with the learned potential PET-MAD choosing the steps, 2 runs (77 atoms): 340 to 462 s each on 16 vCPUs (AMD EPYC).", "rev-vdW-DF2 relaxation of a slab in our DFT code (72 atoms): 25 s on 16 vCPUs (AMD EPYC).", "rev-vdW-DF2 single point on a slab in our DFT code, with a search for lower electronic states, 3 runs (72 to 77 atoms): 15 to 208 s each on 16 vCPUs (AMD EPYC).", "r²SCAN+rVV10 single point on a slab in our DFT code, with a search for lower electronic states, 2 runs (72 to 77 atoms): 68 to 131 s each on 16 vCPUs (AMD EPYC).", "optB88-vdW single point on a slab in our DFT code, with a search for lower electronic states, 2 runs (72 to 77 atoms): 23 to 47 s each on 16 vCPUs (AMD EPYC).", "RPBE single point on a slab in our DFT code, with a search for lower electronic states, 2 runs (72 to 77 atoms): 31 to 44 s each on 16 vCPUs (AMD EPYC).", "searches for saddles and their ends with a learned potential, and not DFT (77 atoms): 29 s on one shared H100.", "rev-vdW-DF2 force constants of an adsorbate by finite differences in our DFT code (77 atoms): 363 s on 16 vCPUs (AMD EPYC)."]}